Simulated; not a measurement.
{"formula": "Co2InSnO6", "space_group": "R3", "property": "refractive index and optical absorption", "method": {"name": "r²SCAN+U by independent particles, moved to HSE06's gap, without excitons, local fields, phonons or spin–orbit coupling", "program": "dft", "known_error": "We have no test on magnets, and in our tests on 54 other crystals with direct gaps over 1.2 eV, it missed the refractive index measured below the gap by 3% on average."}, "notes": ["In a magnet one shift for all transitions is crude, and those within an ion's own shell, which colour many such crystals, are missing.", "The onsets share the error of HSE06's gap. In our tests on 44 magnetic insulators of 3d metals, HSE06 missed the measured gap, mostly an edge of absorption, by 0.7 eV on average, and was usually too wide.", "The remaining notes are on the crystal's structure and ground state.", "In our tests on oxides, the gap in r²SCAN with a U missed measured ones by 0.5 eV on average, and was about as often too wide as too narrow.", "r²SCAN+U can choose the wrong magnetic order, or give one to a crystal that really has none."], "structure": {"cell": {"a": 5.193, "c": 14.027}, "sites": [["Co", "3a", 0, 0, 0], ["Co", "3a", 0, 0, 0.4822], ["In", "3a", 0, 0, 0.2063], ["Sn", "3a", 0, 0, 0.6926], ["O", "9b", 0.0038, 0.2955, 0.0868], ["O", "9b", 0.0077, 0.6273, 0.2619]], "relaxed_in": "r²SCAN+U (U = 2.3 eV on Co)", "starting_structure": "a calculated one from the Alexandria database"}, "values": {"refractive_index_at_long_wavelengths": 2.19, "electronic_permittivity": 4.81, "refractive_index_at_589_nm": 2.29, "refractive_index_at_589_nm_by_polarisation": {"across c": 2.31, "along c": 2.26}, "birefringence_at_long_wavelengths": 0.051, "birefringence_at_589_nm": 0.056, "abbe_number": 15, "onset_of_direct_absorption_at_1_per_μm_eV": 3.53, "onset_above_band_gap_eV": 0.31, "onset_of_direct_absorption_at_10_per_μm_eV": 3.62, "direct_absorption_at_589_nm_per_μm": 0, "efficiency_of_an_ideal_solar_cell_0.5_μm_thick_by_direct_absorption_percent": 1.1}, "ground_state": {"method": "r²SCAN+U", "program": "dft", "energy_above_hull_meV_per_atom": 62, "magnetic_order": "ferromagnetic"}, "notes_on_the_results": {"notes": ["Every transition is moved up by 0.74 eV, which makes the least direct gap 3.45 eV, as in HSE06. The band gap in HSE06 is 3.21 eV, and without a phonon or the flip of a spin nothing is absorbed between the two.", "The transition across r²SCAN+U's least direct gap, at Γ, is weak: its Kane energy 2|p|²/m is 0.24 eV, as a mean over polarisations (0.37 across c and 0.00 along c). That is summed over the 2 transitions within about 0.03 eV of the lowest. The first transition at that point whose mean Kane energy is 1 eV or more lies 0.69 eV higher.", "The polarisations' onsets lie close together: their spread, from where one reaches 1 per μm to where all do, is 0.03 eV.", "Up to 10 eV, the mean ε₂, smoothed by 0.1 eV, has peaks of 4.2 at 3.9 eV and 4.9 at 6.4 eV."]}, "run_times": {"this_property": ["HSE06 single point with band energies (10 atoms, 4×4×4 k-mesh, bands at 3 k-points, spin-polarised): 41 s on 16 vCPUs (AMD EPYC).", "r²SCAN+U single point with independent-particle optics (10 atoms, 8×8×8 k-mesh, 87 bands, k·p interpolation between the k-points, spin-polarised): 45 s on 16 vCPUs (AMD EPYC).", "r²SCAN+U single point with independent-particle optics (10 atoms, 8×8×8 k-mesh, 1 k-point for the optics, 26 empty bands, spin-polarised): 49 s on 16 vCPUs (AMD EPYC).", "Together these used 36 vCPU-minutes."]}}